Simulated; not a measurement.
{"formula": "AmGeF7", "space_group": "P2_1", "property": "orbital make-up of the electronic states", "method": {"name": "r²SCAN, with Löwdin's projections of the states", "program": "our DFT code", "known_error": "In our tests on 61 crystals, our DFT code and VASP agreed within 0.05 eV on a centre and 1 point on a share nine times in ten, but another choice of orbitals often changes a share by 10 to 60% of itself, and typically moves a centre by 0.1 eV, or by 0.3 for an early metal's d and 0.7 for a metal's p."}, "notes": ["Our DFT code projects the states on free atoms' orbitals, made orthogonal by Löwdin's method, and our own script averages over energy, so counts and shares are approximate.", "A shell's centre is the mean energy of the middle 80% of its filled states, over all its element's atoms, and its marks are the means around their 10% and 90% points. Its count includes its share of the bonds, so a formally empty shell has one too.", "What a shell has below the lowest energy that is counted, as in the 2s bands of N, O and F, is left out, so its count can be short.", "Energies are from the valence-band top, and states are counted down to −12 eV, or −17 for Ge 4s. A shell may have gaps between its marks, so its centre is a mean and needn't be a level. Weight in a distant band can pull a mark far out, and the centre too.", "In reality the 5f states of Am are much changed by spin–orbit coupling and by correlation, which are left out, so their figures are only a rough guide.", "The shares of the highest filled and the lowest empty state are means over any states that are degenerate with them. Those within 0.3 eV can differ, since a flatter band nearby can outweigh that state.", "The rest of the states lies in shells that aren't named, such as most elements' outer s, or in no orbital, as between the atoms. Most metals' empty p shells aren't projected on, so their neighbours' counts and shares take in part of that weight.", "The d shell of Am is wide enough to take in part of the neighbours' states, so its weight in the filled states can be too high.", "The remaining notes are on the crystal's structure and ground state.", "Nearly all the compounds of Am from which the hull is built are copies of like elements' compounds, so a missing competing phase is likelier than usual.", "A partly filled 5f shell has several states in r²SCAN, and a calculation can end in one that is up to 0.1 eV per atom above the lowest, with another gap and another ranking of the magnetic orders. In our tests against measurement, r²SCAN bound trivalent americium too weakly, by about 0.8 eV for each Am atom, and tetravalent by 0.4. So it can make americium divalent where it really isn't.", "The ground state's moments on americium are the spins alone, without the orbital moments that spin–orbit coupling brings. In trivalent americium, the usual kind, the orbital moment cancels the spin, so americium may really have no moment.", "r²SCAN puts the filled 5f levels of americium too high and the empty ones too low, so the real gap may be much wider than r²SCAN's, as it was by 1.5 to 2 eV in our tests of three dioxides.", "The ground state's two gaps alone don't show whether spin–orbit coupling has inverted the bands.", "With spin–orbit coupling a gap in r²SCAN is usually too narrow, unless the bands are inverted, so it needn't be nearer the real one than the gap without.", "r²SCAN can choose the wrong magnetic order, or give one to a crystal that really has none."], "caution": "The crystal's structure or ground state is in some doubt; see the notes after the results.", "structure": {"cell": {"a": 6.095, "b": 5.398, "c": 8.05, "beta": 102.1}, "sites": [["Am", "2a", 0.1599, 0, 0.1895], ["Ge", "2a", 0.3092, 0.0159, 0.7217], ["F", "2a", 0.0875, 0.6312, 0.0439], ["F", "2a", 0.0956, 0.7839, 0.7147], ["F", "2a", 0.098, 0.256, 0.695], ["F", "2a", 0.2723, 0.0002, 0.4947], ["F", "2a", 0.3495, 0.0349, 0.949], ["F", "2a", 0.4842, 0.754, 0.274], ["F", "2a", 0.4719, 0.2869, 0.2583]], "relaxed_in": "r²SCAN", "starting_structure": "a guess, made by putting other elements into another crystal's structure, with its cell estimated from like compounds, by learned potentials and a fit to DFT's volumes"}, "values": {"filled_shells": {"Am 6d": {"electrons_per_atom": 0.9, "centre_eV": -5.54, "lower_mark_eV": -7.4, "upper_mark_eV": -4.2}, "Am 5f": {"electrons_per_atom": 6.1, "centre_eV": -0.44, "lower_mark_eV": -2.0, "upper_mark_eV": -0.1}, "Ge 4s": {"electrons_per_atom": 0.5, "centre_eV": -10.03, "lower_mark_eV": -10.2, "upper_mark_eV": -9.9}, "Ge 4p": {"electrons_per_atom": 0.7, "centre_eV": -7.32, "lower_mark_eV": -7.6, "upper_mark_eV": -6.1}, "F 2p": {"electrons_per_atom": 5.5, "centre_eV": -4.91, "lower_mark_eV": -7.3, "upper_mark_eV": -3.7}}, "shares_within_0.3_eV_of_the_valence_band_top_percent": {"Am 5f": 95, "F 2p": 4, "the rest": 1}, "shares_within_0.3_eV_of_the_conduction_band_bottom_percent": {"Am 5f": 93, "F 2p": 5, "Am 6d": 1, "the rest": 1}, "shares_of_the_highest_filled_state_percent": {"Am 5f": 92, "F 2p": 6, "Am 6d": 1, "the rest": 1}, "shares_of_the_lowest_empty_state_percent": {"Am 5f": 94, "F 2p": 3, "Am 6d": 1, "the rest": 2}, "other_spins_edge_below_the_valence_band_top_eV": 3.46, "other_spins_edge_above_the_conduction_band_bottom_eV": 2.57, "top_and_bottom_have_opposite_spins": false}, "ground_state": {"method": "r²SCAN", "program": "our DFT code", "energy_above_hull_meV_per_atom": 0, "magnetic_order": "ferromagnetic", "kind_of_order_is_decided_in_this_method": false}, "notes_on_the_results": {"notes": ["The remaining notes are on the crystal's structure and ground state.", "The magnetic order is undecided, since the lowest states are too close to rank with confidence."]}, "run_times": {"this_property": ["Our DFT code, r²SCAN single point with density of states (18 atoms, 120 k-points, 770-point k-mesh for the density of states, spin-polarised): 3.1 min on 16 vCPUs (Intel Xeon)."]}}